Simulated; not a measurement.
{"formula": "CuAlSnSe4", "space_group": "I-4", "property": "Seebeck coefficient against doping and temperature", "of": {"carriers": "holes"}, "method": {"name": "Boltzmann equation at a constant relaxation time, on HSE06's bands with spin–orbit coupling, as our own script fitted them to its levels and r²SCAN's", "program": "The DFT code and BoltzTraP2 26.3.1", "known_error": "In our tests on 16 doped crystals with gaps under 1 eV in r²SCAN, it missed 66 measured coefficients by 20 μV/K in the median, and nine in ten by under 70."}, "notes": ["BoltzTraP2 interpolated the bands from 229 k-points that symmetry leaves distinct, and misses further points near the edges by about 1 meV.", "Each mass is that of one parabolic band with as many holes and the same conductivity or Seebeck coefficient.", "The values without an axis are for grains of all orientations side by side.", "While one sign of carrier conducts, the coefficient depends on how the relaxation time changes with energy, and not on its length. The second set of values has scattering in proportion to the density of states, which in doped crystals missed measurements by more, nearly always falling short, and sometimes had the wrong sign.", "Doping only moves the Fermi level in the static crystal's bands, which is crude at 10²¹ per cm³. Phonon drag and polarons are left out, and whether the crystal can be so doped or so heated isn't calculated.", "The remaining notes are on the crystal's structure and ground state.", "r²SCAN+rVV10 puts Cu's and Ag's filled d levels too high, so such a compound's gap is typically 0.6 to 1.1 eV too narrow, and can close."], "caution": "Some of these results are doubtful; see the notes after them.", "values": {"net_doping_per_cm3": [1e+18, 1e+19, 1e+20, 1e+21], "seebeck_coefficient_microvolt_per_K": {"300 K": [497, 309, 159, 65], "600 K": [644, 448, 263, 121], "900 K": [723, 525, 332, 164]}, "seebeck_coefficient_with_scattering_by_density_of_states_microvolt_per_K": {"300 K": [372, 188, 73, 20], "600 K": [518, 323, 153, 44], "900 K": [601, 406, 218, 74]}, "seebeck_coefficient_by_axis_microvolt_per_K": {"a": {"300 K": [510, 320, 161, 65], "600 K": [648, 450, 264, 121], "900 K": [724, 526, 332, 164]}, "c": {"300 K": [476, 290, 155, 65], "600 K": [639, 443, 261, 122], "900 K": [721, 524, 331, 164]}}, "conductivity_over_relaxation_time_1e18_per_ohm_m_s": {"300 K": [0.034, 0.33, 3.0, 26], "600 K": [0.029, 0.29, 2.8, 24], "900 K": [0.025, 0.25, 2.5, 22]}, "conductivity_over_relaxation_time_by_axis_1e18_per_ohm_m_s": {"a": {"300 K": [0.031, 0.31, 3.0, 25], "600 K": [0.028, 0.28, 2.7, 24], "900 K": [0.025, 0.25, 2.4, 22]}, "c": {"300 K": [0.04, 0.38, 3.1, 27], "600 K": [0.031, 0.3, 2.9, 25], "900 K": [0.026, 0.26, 2.6, 23]}}, "undoped_seebeck_coefficient_microvolt_per_K": {"900 K": -440}, "undoped_seebeck_coefficient_with_scattering_by_density_of_states_microvolt_per_K": {"900 K": -816}, "undoped_seebeck_coefficient_by_axis_microvolt_per_K": {"a": {"900 K": -530}, "c": {"900 K": -154}}, "undoped_conductivity_over_relaxation_time_1e18_per_ohm_m_s": {"900 K": 0.00043}, "undoped_conductivity_over_relaxation_time_by_axis_1e18_per_ohm_m_s": {"a": {"900 K": 0.00049}, "c": {"900 K": 0.00031}}, "undoped_carriers_of_each_sign_per_cm3": {"900 K": 4400000000000000.0}, "fermi_level_below_the_valence_band_top_eV": {"300 K": [-0.07, -0.01, 0.07, 0.23], "600 K": [-0.23, -0.11, 0.02, 0.21], "900 K": [-0.42, -0.24, -0.05, 0.17]}, "conductivity_mass_in_electron_masses": {"300 K": [0.82, 0.84, 0.93, 1.1], "600 K": [0.97, 0.98, 1.0, 1.2], "900 K": [1.1, 1.1, 1.1, 1.3]}, "seebeck_mass_in_electron_masses": {"300 K": [1.0, 1.1, 1.4, 2.2], "600 K": [1.6, 1.6, 1.8, 2.3], "900 K": [2.0, 2.0, 2.0, 2.3]}, "highest_power_factor_over_relaxation_time_1e10_W_per_m_K2_s": {"300 K": 11, "600 K": 36, "900 K": 59}, "doping_at_that_power_factor_per_cm3": {"300 K": 1e+21, "600 K": 1e+21, "900 K": 1e+21}, "seebeck_coefficient_at_that_power_factor_microvolt_per_K": {"300 K": 65, "600 K": 121, "900 K": 164}, "with_a_coefficient_of_at_least_100_microvolt_per_K": {"highest_power_factor_over_relaxation_time_1e10_W_per_m_K2_s": {"300 K": 9.5}, "doping_at_that_power_factor_per_cm3": {"300 K": 3e+20}, "seebeck_coefficient_at_that_power_factor_microvolt_per_K": {"300 K": 101}}, "gap_of_these_bands_eV": 1.52}, "structure": {"cell": {"a": 5.561, "c": 11.12}, "sites": [["Cu", "2a", 0, 0, 0], ["Al", "2b", 0, 0, 0.5], ["Sn", "2c", 0, 0.5, 0.25], ["Se", "8g", 0.2257, 0.2719, 0.6244]], "relaxed_in": "r²SCAN+rVV10", "starting_structure": "a calculated one from the Materials Project"}, "ground_state": {"method": "r²SCAN+rVV10", "program": "dft", "energy_above_hull_meV_per_atom": 11, "magnetic_order": "none"}, "notes_on_the_results": {"notes": ["The bands are r²SCAN's, corrected by a fit to HSE06's own levels at 38 k-points. Near the edges the fit misses a point that is left out of it by about 4 meV, on average.", "The bands have a gap of 1.52 eV, against a gap of 0.89 eV in r²SCAN with spin–orbit coupling.", "Within 0.3 eV of their top, the valence bands have maxima at Γ (one valley) and at Γ (one valley, 0.07 eV lower).", "The undoped values hang on the gap, and the coefficient above all on the assumption that electrons and holes have the same relaxation time. At 900 K they hold only for a perfect crystal, since a real one's defects can outnumber so few carriers. At 900 K the coefficient can be tens of μV/K off, since the sums count no state over 18 kT from the Fermi level. At 300 and 600 K the gap is too wide for the sums to give them.", "The highest power factor is sought among the dopings of 10¹⁷ to 10²¹ per cm³ that give the coefficient the carriers' own sign, and leave the Fermi level within 0.5 eV of the gap. At 300, 600 and 900 K it is still rising at one of those limits. At 300 K its coefficient is under 100 μV/K in size, so the carriers' own conduction of heat would leave a poor thermoelectric."]}, "run_times": {"this_property": ["r²SCAN single point, 2 runs (7 atoms): 9 s (4×4×4 k-mesh) and 14 s (245 k-points) on 4 vCPUs (AMD EPYC).", "r²SCAN single point with band energies, 2 runs (7 atoms, 128 k-points): 9 s (bands at 3 k-points) and 23 s (bands at 126 k-points) on 4 vCPUs (AMD EPYC).", "r²SCAN+SOC single point with band energies, 5 runs (7 atoms, 128 k-points): from 8 s (bands at 3 k-points) to 68 s (bands at 101 k-points) on 16 vCPUs, summing to 2.4 min.", "Gaussian-process model of a hybrid's correction to the bands, 3 runs: 2 s each on 4 vCPUs (AMD EPYC), summing to 6 s.", "HSE06+SOC single point with band energies, 2 runs (7 atoms, 3×3×3 k-mesh, light settings): 2.2 min (bands at 14 k-points) and 3.3 min (bands at 18 k-points) on 16 vCPUs (Intel Xeon).", "BoltzTraP2, band interpolation and Boltzmann transport (7 atoms, 10 bands, 229 irreducible k-points): 19 s on 4 vCPUs (AMD EPYC).", "BoltzTraP2, band interpolation and search for valleys (7 atoms, 10 bands, 229 irreducible k-points): 18 s on 4 vCPUs (AMD EPYC).", "Together these used 2.2 vCPU-hours."]}}